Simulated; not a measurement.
{"formula": "Cr2B3", "space_group": "Cmcm", "property": "core-level shift in X-ray photoemission", "of": {"line": "B 1s", "reference": "ZrB₂, in space group 191"}, "method": {"name": "r²SCAN without spin–orbit coupling, with a core electron lifted to the Fermi level on one atom in a supercell of 120 atoms, and the valence electrons relaxed (ΔSCF). Our own script subtracts the reference crystal's result", "program": "VASP 6.6.1", "known_error": "Our only tests on magnets were ten lines of Fe, Co, Ni, NiO, Co₃Sn₂S₂, CuBi₂O₄ and VN (to which r²SCAN gives moments), of which divalent Cu's lay 1.5 eV below the measured one, and the others from 0.7 below to 0.4 above, while in ionic oxides without moments most lines were about 1 eV too high."}, "notes": ["The sites of B are numbered as the structure lists them, and a value without a site is the mean over its atoms.", "A positive shift is a higher binding energy than the reference's. The initial-state part is from the level's depth in the ground state, and the screening part is positive where the hole is screened less well than in the reference. Satellites, vibrations and surfaces are left out.", "The level's depth is from the crystal's own cell, and the screening part from two runs of the supercell with the same settings, with the hole and without. There the hole's atom is a species of its own, and the others may have softer PAW files.", "The reference was calculated at its measured structure.", "The remaining notes are on the crystal's structure and ground state.", "r²SCAN puts the magnetic metals Cr, Fe and Co too low in energy beside many of their compounds, so one that has been made can seem unstable, most of all where that element is among its competing phases.", "r²SCAN can give a metal moments that are too large, or that the real one lacks, and can choose the wrong order."], "caution": "The crystal's structure or ground state is in some doubt; see the notes after the results.", "values": {"binding_energy_from_the_fermi_level_eV": 187.68, "binding_energy_shift_eV": -0.22, "initial_state_part_eV": -0.01, "screening_part_eV": -0.21, "binding_energy_from_the_fermi_level_by_site_eV": {"B1": 187.7, "B2": 187.81, "B3": 187.53}, "binding_energy_shift_by_site_eV": {"B1": -0.2, "B2": -0.09, "B3": -0.37}, "initial_state_part_by_site_eV": {"B1": -0.03, "B2": -0.01, "B3": 0.01}, "screening_part_by_site_eV": {"B1": -0.17, "B2": -0.08, "B3": -0.39}, "counted_from": "the Fermi level", "reference_counted_from": "the Fermi level"}, "structure": {"cell": {"a": 3.012, "b": 18.014, "c": 2.935}, "sites": [["Cr", "4c", 0, 0.0731, 0.25], ["Cr", "4c", 0, 0.7964, 0.25], ["B", "4c", 0, 0.3813, 0.25], ["B", "4c", 0, 0.4762, 0.25], ["B", "4c", 0, 0.6722, 0.25]], "relaxed_in": "r²SCAN", "starting_structure": "a measured one from the Crystallography Open Database"}, "ground_state": {"method": "r²SCAN", "program": "our DFT code", "energy_above_hull_meV_per_atom": 12, "magnetic_order": "antiferromagnetic"}, "notes_on_the_results": {"notes": ["The spins were started in the crystal's antiferromagnetic order. The reference, ZrB₂, is calculated with no moments allowed, so any shift includes what the moments themselves do. With the hole, the moments of other atoms changed markedly, which they may have no time to do in photoemission, so the energy may be too low.", "The remaining notes are on the crystal's structure and ground state.", "In its magnetic order, a distortion strains the crystal by up to 0.2% and shifts atoms by up to 0.01 Å, which is averaged out in the structure that is given."]}, "run_times": {"this_property": ["VASP, r²SCAN ground state with its core levels, 2 runs: 29 s (3 atoms, 8,379 k-points) and 26 min (20 atoms, 640 k-points, spin-polarised) on 16 vCPUs (AMD EPYC).", "VASP, r²SCAN ΔSCF core-level binding energy from a ground state and a core-hole run, 4 runs: from 12 min (81 atoms, 48 k-points) to 8.0 h (120 atoms, 36 k-points, spin-polarised) on 16 vCPUs (AMD EPYC), summing to 19 h.", "Together these used 307 vCPU-hours.", "Its runs, timed or not, include those on its reference."]}}